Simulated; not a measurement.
{"formula": "Fr2NaFeF6", "space_group": "Fm-3m", "property": "altermagnetism and spin splitting", "method": {"name": "r²SCAN+U (U = 2.5 eV on Fe)", "program": "dft", "known_error": "Its classing of a given order agreed with a second analysis for all 137 antiferromagnets in our tests, so it is as sure as the calculated order and structure."}, "notes": ["These values belong to the calculated collinear order, which may well not be the real one, and another order would have others.", "The values leave out spin–orbit coupling.", "The remaining notes are on the crystal's structure and ground state.", "Nearly all the compounds of Fr from which the hull is built are copies of like elements' compounds, so a missing competing phase is likelier than usual.", "In our tests on five chlorides and bromides, the gap in r²SCAN with a U was up to 1.5 eV too narrow. We have tested no fluoride, whose gap may be several eV too narrow.", "r²SCAN+U can choose the wrong magnetic order, or give one to a crystal that really has none."], "caution": "The crystal's structure or ground state is in some doubt; see the notes after the results.", "structure": {"cell": {"a": 8.871}, "sites": [["Fr", "8c", 0.25, 0.25, 0.25], ["Na", "4a", 0, 0, 0], ["Fe", "4b", 0.5, 0.5, 0.5], ["F", "24e", 0.2783, 0, 0]], "relaxed_in": "r²SCAN+U (U = 2.5 eV on Fe)", "starting_structure": "a guess, made by putting other elements into another crystal's structure, with its cell estimated from like compounds, by learned potentials and a fit to DFT's volumes"}, "values": {"is_altermagnet": false, "largest_spin_moment_within_a_sphere_μB": 4.11}, "ground_state": {"method": "r²SCAN+U", "program": "dft", "energy_above_hull_meV_per_atom": 14, "magnetic_order": "antiferromagnetic", "kind_of_order_is_decided_in_this_method": false}, "notes_on_the_results": {"notes": ["In the calculated order, spins are opposed in 2/3 of the Fe–Fe pairs at 6.27 Å and in none at 8.87 Å. The real crystal's pattern can be another.", "It isn't an altermagnet, since a translation takes one spin's atoms to the other's, which makes the two spins' bands the same at every k-point. None of the orders that were searched is one.", "The remaining notes are on the crystal's structure and ground state.", "The crystal lies 14 meV per atom above another structure of this formula, one built by analogy with a form of Cs₂NaFeF₆, in space group R-3m.", "The magnetic order is undecided, since the lowest states are too close to rank with confidence."]}}